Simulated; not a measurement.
{"formula": "RbSrYCl6", "space_group": "P-31c", "property": "Bader charges", "method": {"name": "r²SCAN+rVV10, with Bader's analysis of the density", "program": "our DFT code", "known_error": "In our tests on over 100 crystals, our DFT code's and VASP's mean charges of an element differed by 0.01 e in the median, and by about 0.3 e at most, in perchlorates, where our DFT code's match a calculation with all the electrons."}, "notes": ["A Bader charge is not an oxidation state: in a salt it's usually smaller, and in an alloy it also counts how the atoms share the space.", "Our own script averages the atoms' charges, and gives any maximum of the density on a bond between two like atoms of a non-metal or metalloid to those atoms.", "The remaining notes are on the crystal's structure and ground state.", "The gap of a halide in r²SCAN+rVV10 is typically 25 to 35% too narrow, by our tests."], "values": {"mean_charges_e": {"Rb": 0.88, "Sr": 1.63, "Y": 2.19, "Cl": -0.78}, "mean_basin_volumes_Å3": {"Rb": 29.1, "Sr": 19.0, "Y": 13.9, "Cl": 37.9}}, "structure": {"cell": {"a": 7.32, "c": 13.058}, "sites": [["Rb", "2b", 0, 0, 0], ["Sr", "2c", "1/3", "2/3", 0.25], ["Y", "2d", "2/3", "1/3", 0.25], ["Cl", "12i", 0.0248, 0.385, 0.634]], "relaxed_in": "r²SCAN+rVV10", "starting_structure": "a calculated one from the Alexandria database"}, "ground_state": {"method": "r²SCAN+rVV10", "program": "our DFT code", "energy_above_hull_meV_per_atom": 53, "magnetic_order": "none"}, "notes_on_the_results": {"notes": ["The basins leave out 5% of the cell, where the density is under 0.001 electrons per bohr³."]}, "run_times": {"this_property": ["Our DFT code, r²SCAN+rVV10 single point with Bader charges (18 atoms, 75 k-points): 11 s on 16 vCPUs (Intel Xeon)."]}}